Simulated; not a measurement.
{"material": "amorphous Hf₂Si₂O₅N₂", "defect": "F in place of N", "method": "These results are calculated by density functional theory, in the hybrid HSE06 unless a key names another functional. The film is modelled by 6 periodic cells, with no surface, which were chosen from 12 for a low energy, a wide gap and few dangling bonds. First the learned potential PET-MAD-S 1.6 quenched them from the melt at about 70 K/ps, with springs to keep hot anions from pairing. r²SCAN then aged each by keeping whichever of over 100 local disturbances lowered it, and r²SCAN+rVV10 relaxed it to zero stress. Plain r²SCAN then relaxed its atoms once more. Each site is a random N atom of a cell. The film only relaxes about the defect, and isn't melted or annealed with it, so an impurity that was there during growth may be bonded otherwise. Our plane-wave PAW DFT code relaxed each charge at fixed volume and spin, first in r²SCAN (500 eV) from distorted starts and from the neighbouring charges' structures, and then in HSE06 (450 eV) from the best of those, at Γ. Spin–orbit coupling and zero-point motion are left out. Charged cells have Kumagai and Oba's correction, and vertical levels that of Gake et al., both in our own code, with the film's dielectric constants from perturbation theory in r²SCAN, at Γ in one to three of its cells.", "known_error": "In our tests, mostly on vacancies, H and main-group guests in oxides and nitrides, a site's thermodynamic level in HSE06 moved by 0.05 eV in VASP at the same structures (root mean square), by 0.2 in a cell four times as large, and by 0.2 with 60% more starts, which moved a mean of six sites by 0.1. Most hardly moved, and a few by 1 eV or more. Those starts moved HSE06's vertical levels by 0.4 eV, and formation energies in both HSE06 and r²SCAN by 0.2, apart from two sites in Si₃N₄. Where we compared them, HSE06's gaps of such cells lay from about 1.5 eV under measured ones (SiO₂ and AlN) to about 1 over (Nb₂O₅), so whether a level near an edge is in a real film's gap isn't settled.", "check_against_measurements": "We found no measured level of an identified defect in an amorphous nitride. In HSE06, eleven vertical levels in amorphous oxides were 0.9 eV from measured absorption, photoemission and detrapping energies (root mean square), which misses our bar of 0.6, though an absorption also has the attraction that these leave out. The error in a change was 1.2 eV, against 2.1 for predicting none. HSE06's thermodynamic levels in two silicate glasses failed against redox potentials in melts: under 80% of pairs were in order, and changes were worse than predicting none. A melt compensates each charge and these cells don't, and the errors follow the defect's charge, by about 1 eV for each unit.", "definitions": "A level is the Fermi level at which two relaxed charges are equal in energy, whatever barrier lies between them. A vertical level keeps the atoms of its first charge, and has no attraction between electron and hole. Each method's edges are its own highest filled and lowest empty levels of the same cell with nothing added. They can be tail states, and they and the film's own traps can lie on the miscoordinated atoms that a fast quench leaves. U is the level at which a charge gains an electron less that at which it loses one. It is given only at sites where every carrier is on or beside the defect, so its mean needn't be the difference of the mean levels. A carrier counts as spread if under about half of it lies in a sphere of 15 atoms' volume. So small a cell can't hold a shallow, hydrogen-like state. A state with no unpaired electron is spin-restricted. Each method has its own state of each charge, which is the lowest that it found, except that one with a spread carrier has to be 0.7 eV lower to count, and one with a carrier trapped elsewhere 0.5 eV. Charges that weren't tried can be lower, as the film itself can trap further carriers. A bond is any contact within 0.45 Å of the covalent radii's sum that no third atom bridges at over 80°. Formation energies have the Fermi level at the method's own valence edge, and exchange atoms with F₂ molecules and N₂ molecules. They leave out what the glass itself gained, where undoing the defect shows a gain. An atom's spin or share is that in its Voronoi cell.", "charges_tried": ["+2", "+1", "0", "−1"], "site": "4 of 6", "place_angstrom": [8.99, 10.16, 6.06], "bonds_of_the_N_that_was_there_in_r2scan": "Si at 1.65, Hf at 2.02, Hf at 2.10 Å", "the_host_cells_atoms_by_number_of_bonds_in_r2scan": {"Hf": {"5": 7, "6": 10, "7": 2, "9": 1}, "N": {"3": 12, "4": 8}, "O": {"2": 21, "3": 29}, "Si": {"4": 19, "5": 1}}, "structure_before_relaxing_made_from_the_r2scan_host": {"lattice_angstrom": [[10.876, -0.064, -0.208], [-0.064, 11.077, -0.252], [-0.207, -0.256, 11.695]], "positions_angstrom": {"Hf1": [4.78, 10.76, 4.33], "Hf2": [4.6, 4.97, 7.13], "Hf3": [8.33, 6.34, 6.22], "Hf4": [5.16, 3.08, 9.85], "Hf5": [0.09, 10.51, 6.63], "Hf6": [8.18, 7.62, 2.85], "Hf7": [7.34, 10.61, 2.22], "Hf8": [6.65, -0.38, 10.93], "Hf9": [1.3, 1.28, 0.93], "Hf10": [2.22, 3.99, 10.44], "Hf11": [4.92, 8.63, 1.07], "Hf12": [3.78, 6.69, 9.64], "Hf13": [10.32, 2.46, 8.62], "Hf14": [0.69, 7.73, 10.58], "Hf15": [10.52, 0.1, 3.29], "Hf16": [7.01, 2.77, 0.82], "Hf17": [1.5, 6.82, 6.31], "Hf18": [8.03, 11.08, 7.68], "Hf19": [4.77, 5.28, 1.6], "Hf20": [4.99, 7.99, 6.64], "N21": [1.23, 8.74, 6.93], "N22": [5.94, 4.15, 11.49], "N23": [5.22, 6.91, -0.14], "N24": [10.38, 5.94, 6.03], "N25": [1.42, 2.44, 9.31], "N26": [2.34, 0.2, 10.92], "N27": [2.92, 3.88, 3.04], "N28": [2.6, 6.42, 4.58], "N29": [2.5, 8.68, 9.62], "N30": [9.64, 3.83, 10.02], "N31": [3.97, 4.68, 9.17], "N32": [3.35, 6.75, 7.4], "N33": [7.63, 6.15, 10.36], "N34": [4.21, 8.77, 4.86], "N35": [0.73, 7.76, 0.91], "N36": [2.93, 9.2, 0.6], "N37": [7.1, 5.98, 1.68], "N38": [9.95, 5.52, 0.33], "N39": [0.99, 3.45, 0.55], "O40": [4.41, 1.54, 3.95], "O41": [8.0, 5.79, 4.16], "O42": [3.06, 1.56, 1.74], "O43": [8.05, 7.36, 7.91], "O44": [10.43, 0.84, 11.08], "O45": [8.97, 2.98, 0.71], "O46": [1.92, 6.05, 10.22], "O47": [5.91, 6.26, 6.28], "O48": [10.16, 6.56, 9.58], "O49": [6.83, 10.48, 4.31], "O50": [2.95, 5.06, 0.72], "O51": [0.26, 1.72, 2.59], "O52": [1.83, -0.13, 8.32], "O53": [3.73, 4.13, 5.65], "O54": [3.91, 1.2, 8.81], "O55": [4.19, 7.27, 2.45], "O56": [6.6, 0.81, 1.16], "O57": [8.64, 1.17, 3.49], "O58": [5.48, 5.11, 3.51], "O59": [5.2, 10.19, 2.43], "O60": [0.64, 0.15, 5.17], "O61": [4.99, 0.52, 6.43], "O62": [2.11, 8.69, 3.16], "O63": [3.95, 9.69, 7.68], "O64": [9.67, 3.47, 4.57], "O65": [7.55, 3.47, 2.97], "O66": [4.72, 9.78, 11.01], "O67": [9.97, 7.06, 2.67], "O68": [0.77, 10.41, 1.72], "O69": [10.16, 0.51, 8.09], "O70": [6.14, -0.03, 8.81], "O71": [5.58, 7.3, 8.75], "O72": [7.81, 8.03, 4.84], "O73": [7.32, 2.53, 5.41], "O74": [7.0, 8.71, 1.55], "O75": [5.14, 3.16, 1.84], "O76": [10.6, 3.35, 6.96], "O77": [6.58, 9.43, 6.66], "O78": [10.43, 9.32, 10.37], "O79": [1.26, 4.31, 5.27], "O80": [3.6, 2.69, 10.92], "O81": [8.03, 4.54, 6.93], "O82": [9.02, 9.62, 2.91], "O83": [6.49, 1.7, 10.66], "O84": [7.12, 8.82, 10.09], "O85": [5.87, 3.34, 7.69], "O86": [8.47, -0.17, 9.84], "O87": [0.91, 5.44, 2.44], "O88": [8.6, 10.68, 0.28], "O89": [8.11, 2.01, 7.83], "Si90": [10.18, 3.81, 0.02], "Si91": [-0.07, 6.49, 1.67], "Si92": [9.51, 10.56, 10.77], "Si93": [2.67, 4.69, 4.55], "Si94": [1.86, 4.35, 1.74], "Si95": [8.36, 2.63, 4.15], "Si96": [4.78, 0.11, 7.95], "Si97": [7.03, 5.05, 3.13], "Si98": [7.62, 9.53, 5.4], "Si99": [3.04, 9.82, 10.88], "Si100": [2.33, 9.36, 8.07], "Si101": [9.25, 5.5, 10.38], "Si102": [1.62, 9.0, 1.64], "Si103": [3.32, 7.76, 3.81], "Si104": [7.16, 7.45, 9.27], "Si105": [10.62, 4.28, 5.64], "Si106": [7.31, 3.11, 6.94], "Si107": [6.72, 6.01, -0.08], "Si108": [2.34, 1.04, 9.47], "Si109": [3.94, 2.45, 2.72], "F110": [8.99, 10.16, 6.06]}}, "gap_in_hse06_ev": 4.31, "gap_in_r2scan_ev": 3.32, "levels": [{"charges": "+2/+1", "above_valence_edge_in_hse06_ev": 2.7, "below_conduction_edge_in_hse06_ev": 1.61, "above_valence_edge_in_r2scan_ev": 1.97, "notes_on_hse06": ["Here the spin changes on the atoms beside the F, and hardly on the F itself."]}, {"charges": "+1/0", "above_valence_edge_in_hse06_ev": 1.37, "below_conduction_edge_in_hse06_ev": 2.94, "above_valence_edge_in_r2scan_ev": 0.73, "notes_on_hse06": ["Here the spin changes on the atoms beside the F, and hardly on the F itself."]}, {"charges": "0/−1", "above_valence_edge_in_hse06_ev": 3.91, "below_conduction_edge_in_hse06_ev": 0.4, "above_valence_edge_in_r2scan_ev": 3.16, "notes_on_hse06": ["Here the spin changes on the atoms beside the F, and hardly on the F itself."]}, {"charges": "+2/0", "above_valence_edge_in_hse06_ev": 2.04, "below_conduction_edge_in_hse06_ev": 2.27, "above_valence_edge_in_r2scan_ev": 1.35}], "vertical_levels": [{"from_charge": "+1", "to_charge": "0", "above_valence_edge_in_hse06_ev": 3.08, "below_conduction_edge_in_hse06_ev": 1.23}, {"from_charge": "−1", "to_charge": "0", "above_valence_edge_in_hse06_ev": 2.97, "below_conduction_edge_in_hse06_ev": 1.34}], "u_by_charge_in_hse06_ev": {"+1": -1.33, "0": 2.54}, "states_in_hse06": [{"charge": "+2", "unpaired_electrons": 0, "lowest_of_the_charges_tried_at_fermi_levels": "below 2.04 eV", "formation_energy_in_hse06_ev": -5.59, "formation_energy_in_r2scan_ev": -4.23, "correction_included_in_hse06_ev": 0.47, "bonds_of_the_added_F": "Si at 1.66, Hf at 2.40, Hf at 2.49 Å", "unpaired_electrons_tried_in_either_method": [0], "starts": {"HSE06": 1, "r²SCAN": 8}, "largest_force_ev_per_angstrom": 0.029, "relaxed_positions_of_atoms_that_moved_over_0.15_angstrom": {"Hf3": [8.35, 6.13, 6.21], "Hf5": [0.39, 10.56, 6.77], "Hf8": [6.6, -0.26, 11.01], "Hf10": [2.06, 4.05, 10.37], "Hf13": [10.2, 2.31, 8.66], "Hf18": [7.93, 10.75, 7.98], "N24": [10.42, 5.78, 6.11], "N33": [7.65, 6.31, 10.35], "O43": [8.09, 7.26, 7.8], "O50": [3.02, 4.97, 0.6], "O69": [10.02, 0.2, 8.06], "O76": [10.58, 3.11, 6.95], "O77": [6.73, 9.42, 6.71], "O78": [10.29, 9.35, 10.24], "O80": [3.42, 2.55, 10.68], "O81": [8.03, 4.36, 6.96], "O83": [6.28, 1.7, 10.73], "O84": [7.45, 9.13, 9.49], "O86": [8.41, 0.29, 10.05], "O87": [1.01, 5.53, 2.32], "O88": [8.53, 10.53, 0.27], "O89": [8.03, 1.74, 7.78], "Si104": [7.24, 7.53, 9.15], "Si105": [10.64, 4.12, 5.68], "Si106": [7.29, 2.93, 6.95], "Si108": [2.54, 1.32, 9.74], "F110": [8.91, 10.2, 5.85]}}, {"charge": "+1", "unpaired_electrons": 1, "carriers": "on or beside the defect", "formation_energy_in_hse06_ev": -2.89, "formation_energy_in_r2scan_ev": -2.27, "correction_included_in_hse06_ev": 0.1, "bonds_of_the_added_F": "Hf at 2.08, Hf at 2.20 Å", "atoms_with_most_spin": [{"atom": "Si98", "spin": 0.53, "from_the_added_atom_angstrom": 2.5, "bonds": "O at 1.61, O at 1.62, O at 1.63 Å"}], "other_minima": [{"uncorrected_energy_over_this_in_hse06_ev": 0.27, "unpaired_electrons": 1}], "unpaired_electrons_tried_in_either_method": [1], "starts": {"HSE06": 2, "r²SCAN": 11}, "largest_force_ev_per_angstrom": 0.017, "relaxed_positions_of_atoms_that_moved_over_0.15_angstrom": {"Hf3": [8.38, 6.17, 6.21], "Hf5": [0.24, 10.4, 6.88], "Hf10": [2.06, 4.02, 10.36], "Hf13": [10.18, 2.42, 8.56], "Hf18": [8.03, 10.69, 7.96], "N21": [1.35, 8.64, 7.07], "N25": [1.26, 2.38, 9.34], "N33": [7.64, 6.31, 10.42], "O43": [8.03, 7.12, 7.87], "O44": [10.39, 0.71, 11.45], "O50": [3.02, 4.96, 0.59], "O51": [0.44, 1.73, 2.79], "O60": [0.4, -0.05, 5.33], "O69": [10.05, 0.4, 8.06], "O72": [8.05, 8.11, 4.93], "O76": [10.65, 3.21, 6.89], "O78": [10.31, 9.34, 10.24], "O79": [1.22, 4.18, 5.1], "O80": [3.4, 2.52, 10.66], "O81": [8.05, 4.36, 6.92], "O83": [6.31, 1.71, 10.71], "O84": [7.44, 9.1, 9.49], "O86": [8.45, 0.24, 10.05], "O87": [1.03, 5.54, 2.33], "O88": [8.45, 10.42, 0.25], "O89": [8.05, 1.78, 7.8], "Si106": [7.3, 2.94, 6.95], "Si108": [2.48, 1.24, 9.7], "F110": [9.42, 9.21, 7.08]}}, {"charge": "0", "unpaired_electrons": 0, "carriers": "on or beside the defect", "lowest_of_the_charges_tried_at_fermi_levels": "above 2.04 eV and below 3.91 eV", "formation_energy_in_hse06_ev": -1.52, "formation_energy_in_r2scan_ev": -1.54, "bonds_of_the_added_F": "Hf at 2.08, Hf at 2.16 Å", "unpaired_electrons_tried_in_either_method": [0, 2], "starts": {"HSE06": 1, "r²SCAN": 23}, "largest_force_ev_per_angstrom": 0.018, "relaxed_positions_of_atoms_that_moved_over_0.15_angstrom": {"Hf5": [-0.01, 10.29, 6.79], "Hf13": [10.16, 2.43, 8.55], "Hf18": [8.0, 10.7, 7.92], "N25": [1.27, 2.37, 9.35], "N33": [7.64, 6.32, 10.44], "O43": [8.0, 7.1, 7.9], "O44": [10.4, 0.72, 11.43], "O51": [0.47, 1.73, 2.76], "O60": [0.43, -0.07, 5.29], "O72": [8.12, 8.14, 4.96], "O77": [6.73, 9.42, 6.68], "O81": [8.04, 4.39, 6.89], "O84": [7.36, 9.09, 9.54], "O86": [8.48, 0.21, 10.03], "O88": [8.45, 10.47, 0.27], "O89": [8.05, 1.83, 7.82], "Si98": [7.83, 9.71, 5.42], "Si106": [7.3, 2.96, 6.94], "F110": [9.45, 9.13, 7.62]}}, {"charge": "−1", "unpaired_electrons": 1, "carriers": "on or beside the defect", "lowest_of_the_charges_tried_at_fermi_levels": "above 3.91 eV", "formation_energy_in_hse06_ev": 2.39, "formation_energy_in_r2scan_ev": 1.62, "correction_included_in_hse06_ev": 0.15, "bonds_of_the_added_F": "Hf at 2.11, Hf at 2.13 Å", "shortest_new_or_shortened_unbridged_contacts_between_the_films_cations": ["Hf5–Si98 at 3.01 Å"], "atoms_with_most_spin": [{"atom": "Hf5", "spin": 0.37, "from_the_added_atom_angstrom": 2.1, "bonds": "O at 1.94, O at 2.02, N at 2.13, F at 2.13, O at 2.47, Si at 3.01 Å"}, {"atom": "Hf18", "spin": 0.11, "from_the_added_atom_angstrom": 2.1, "bonds": "O at 1.98, O at 2.09, F at 2.11, O at 2.12, O at 2.14, O at 2.19 Å"}], "unpaired_electrons_tried_in_either_method": [1], "starts": {"HSE06": 1, "r²SCAN": 24}, "largest_force_ev_per_angstrom": 0.018, "relaxed_positions_of_atoms_that_moved_over_0.15_angstrom": {"Hf5": [-0.16, 10.22, 6.62], "O43": [7.99, 7.18, 7.93], "O60": [0.46, 0.02, 5.23], "O69": [10.06, 0.57, 7.82], "O77": [6.8, 9.49, 6.66], "O86": [8.48, 0.01, 9.92], "Si98": [7.92, 9.67, 5.38], "F110": [9.33, 9.33, 7.8]}}]}